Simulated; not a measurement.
{"formula": "BaLaCuTeS2", "space_group": "Cmcm", "property": "refractive index and optical absorption", "method": {"name": "r²SCAN+rVV10 by independent particles, moved to HSE06's gap, without excitons, local fields, phonons or spin–orbit coupling", "program": "dft", "known_error": "In our tests on 54 crystals with direct gaps over 1.2 eV, it missed the refractive index measured below the gap by 3% on average, while Abbe numbers were about a quarter too high, and absorption near the edge was often only half the measured."}, "notes": ["If p, d or f levels of Te form a band edge, spin–orbit coupling mixes them, which can brighten a weak or forbidden transition, though not one that parity forbids, and can shrink the spread between polarisations. r²SCAN+rVV10 misplaces the f levels of La, so the transitions from or to them are unreliable.", "The onsets share the error of HSE06's gap. In our tests on 80 compounds of Cu or Ag, HSE06 missed the measured gap by 0.35 eV on average, and was usually too narrow.", "Coordinates of k are in the reciprocal axes of the conventional cell.", "The remaining notes are on the crystal's structure and ground state.", "r²SCAN+rVV10 puts Cu's and Ag's filled d levels too high, so such a compound's gap is typically 0.6 to 1.1 eV too narrow, and can close."], "caution": "Some of these results are doubtful; see the notes after them.", "values": {"refractive_index_at_long_wavelengths": 2.48, "electronic_permittivity": 6.15, "refractive_index_at_589_nm": 2.71, "refractive_index_at_589_nm_by_polarisation": {"along a": 2.75, "along b": 2.63, "along c": 2.73}, "birefringence_at_long_wavelengths": 0.109, "birefringence_at_589_nm": 0.127, "abbe_number": null, "onset_of_direct_absorption_at_1_per_μm_eV": 2.34, "onset_above_band_gap_eV": 0.67, "onset_of_direct_absorption_at_10_per_μm_eV": 3.37, "direct_absorption_at_589_nm_per_μm": 0.39, "efficiency_of_an_ideal_solar_cell_0.5_μm_thick_by_direct_absorption_percent": 12.9}, "structure": {"cell": {"a": 4.226, "b": 14.329, "c": 11.583}, "sites": [["Ba", "4c", 0, 0.2204, 0.25], ["La", "4a", 0, 0, 0], ["Cu", "4c", 0, 0.5228, 0.25], ["Te", "4c", 0, 0.9098, 0.25], ["S", "8f", 0, 0.3813, 0.587]], "relaxed_in": "r²SCAN+rVV10", "starting_structure": "a calculated one from the Open Quantum Materials Database"}, "ground_state": {"method": "r²SCAN+rVV10", "program": "dft", "energy_above_hull_meV_per_atom": 66, "magnetic_order": "none"}, "notes_on_the_results": {"notes": ["Every transition is moved up by 0.50 eV, which makes the least direct gap 1.74 eV, as in HSE06. The band gap in HSE06 is 1.66 eV, and without phonons nothing is absorbed between the two.", "The transition across r²SCAN+rVV10's least direct gap, at the zone-boundary point k = (0, 1, 0), is weak: its Kane energy 2|p|²/m is 0.10 eV, as a mean over polarisations (0.30 along a, 0.00 along b and 0.00 along c). The first transition at that point whose mean Kane energy is 1 eV or more lies 1.58 eV higher.", "Direct absorption that is under 1 per μm, but can still matter in a thick piece, begins at the least direct gap of 1.74 eV.", "Some polarisation reaches 1 per μm at 2.10 eV, and at 2.84 eV all of them do, a spread of 0.74 eV. By axis, it is first reached at 2.10 eV along a, 2.33 eV along b and 2.72 eV along c.", "Up to 9 eV, the mean ε₂, smoothed by 0.1 eV, has peaks of 10 at 3.9 eV, 7.7 at 6.1 eV and 7.6 at 7.1 eV.", "Light of 589 nm lies above the direct gap, so the index there is the real part of a complex one, which we haven't tested and which can change fast with the wavelength. The mean index rises by 0.1722 from 656 to 486 nm, for an Abbe number of 9.9, which doesn't count, since the crystal absorbs at or near those wavelengths.", "Sunlight (AM1.5G) offers 23.6 mA/cm² above the band gap of 1.66 eV, of which a film 500 nm thick on a mirror, with no reflection at its front, absorbs 10.5 by direct transitions. With only the radiative loss of a perfect absorber with that gap, a film's efficiency would be 12.9%.", "Spin–orbit coupling, which is left out, narrows the least direct gap by 0.08 eV, and may move the onsets by as much."]}, "run_times": {"this_property": ["HSE06 single point with band energies (12 atoms, 81 k-points, bands at 3 k-points): 47 s on 16 vCPUs (AMD EPYC).", "r²SCAN+rVV10 single point with independent-particle optics (12 atoms, 81 k-points, 164 bands, k·p interpolation between the k-points): 1.8 min on 4 vCPUs (AMD EPYC).", "r²SCAN+rVV10 single point with independent-particle optics (12 atoms, 81 k-points, 1 k-point for the optics, 54 empty bands): 50 s on 4 vCPUs (AMD EPYC).", "Together these used 23 vCPU-minutes."]}}